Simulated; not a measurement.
{"formula": "SrSeF6", "space_group": "R-3m", "property": "orbital make-up of the electronic states", "method": {"name": "r²SCAN, with Löwdin's projections of the states", "program": "our DFT code", "known_error": "In our tests on 61 crystals, our DFT code and VASP agreed within 0.05 eV on a centre and 1 point on a share nine times in ten, but another choice of orbitals often changes a share by 10 to 60% of itself, and typically moves a centre by 0.1 eV, or by 0.3 for an early metal's d and 0.7 for a metal's p."}, "notes": ["Our DFT code projects the states on free atoms' orbitals, made orthogonal by Löwdin's method, and our own script averages over energy, so counts and shares are approximate.", "A shell's centre is the mean energy of the middle 80% of its filled states, over all its element's atoms, and its marks are the means around their 10% and 90% points. Its count includes its share of the bonds, so a formally empty shell has one too.", "What a shell has below the lowest energy that is counted, as in the 2s bands of N, O and F, is left out, so its count can be short.", "Energies are from the valence-band top, and states are counted down to −12 eV. A shell may have gaps between its marks, so its centre is a mean and needn't be a level. Weight in a distant band can pull a mark far out, and the centre too.", "The shares of the highest filled and the lowest empty state are means over any states that are degenerate with them. Those within 0.3 eV can differ, since a flatter band nearby can outweigh that state.", "The rest of the states lies in shells that aren't named, such as most elements' outer s, or in no orbital, as between the atoms. Most metals' empty p shells aren't projected on, so their neighbours' counts and shares take in part of that weight.", "The empty d shell of Sr is projected on for the shares, and not for the counts.", "The d shell of Sr is wide enough to take in part of the neighbours' states, so its weight in the filled states can be too high.", "These states are calculated without spin–orbit coupling, which would split Se 4p.", "The remaining notes are on the crystal's structure and ground state.", "The gap of a halide in r²SCAN is typically 25 to 35% too narrow, by our tests."], "structure": {"cell": {"a": 7.254, "c": 7.093}, "sites": [["Sr", "3a", 0, 0, 0], ["Se", "3b", 0, 0, 0.5], ["F", "18h", 0.1203, 0.8797, 0.6714]], "relaxed_in": "r²SCAN", "starting_structure": "a calculated one from the Alexandria database"}, "values": {"filled_shells": {"Se 4p": {"electrons_per_atom": 1.6, "centre_eV": -6.72, "lower_mark_eV": -7.1, "upper_mark_eV": -6.2}, "F 2p": {"electrons_per_atom": 5.5, "centre_eV": -3.7, "lower_mark_eV": -6.0, "upper_mark_eV": -2.3}}, "shares_within_0.3_eV_of_the_valence_band_top_percent": {"F 2p": 75, "Sr 4d": 1, "the rest": 24}, "shares_within_0.3_eV_of_the_conduction_band_bottom_percent": {"Se 4p": 61, "F 2p": 27, "Sr 4d": 4, "the rest": 8}, "shares_of_the_highest_filled_state_percent": {"F 2p": 76, "Sr 4d": 1, "the rest": 23}, "shares_of_the_lowest_empty_state_percent": {"Se 4p": 61, "F 2p": 23, "Sr 4d": 9, "the rest": 8}}, "ground_state": {"method": "r²SCAN", "program": "our DFT code", "energy_above_hull_meV_per_atom": 93, "magnetic_order": "none"}, "notes_on_the_results": {"notes": ["The remaining notes are on the crystal's structure and ground state.", "The crystal's relaxation began in space group C2/m with 8 atoms in the primitive cell, and ended within 0.03 Å of the higher symmetry of space group R-3m."]}, "run_times": {"this_property": ["Our DFT code, r²SCAN single point with density of states, 2 runs (8 atoms, 6×6×6 k-mesh, 12×12×12 k-mesh for the density of states): 12 to 14 s each on 16 vCPUs (AMD EPYC).", "Of these, the runs added for the analysis of the shells (methods run: r²SCAN) used 3.2 vCPU-minutes.", "Of these, the runs added for the analysis of the band edges (methods run: r²SCAN) used 3.7 vCPU-minutes.", "A calculation may also rest on runs that weren't added for it."]}}